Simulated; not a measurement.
{"formula": "ZnCrO4", "space_group": "Cmcm", "property": "band gap under pressure", "method": {"name": "r²SCAN, from cells of slightly less and more volume with the shape and atoms relaxed, at 0 K", "program": "dft", "known_error": "In our tests of r²SCAN on nine mostly stiff crystals without moments, the gap's dE/d ln V was on average 1.0 eV from the measured one and its dE/dP 7 meV per GPa, though a soft crystal's error per GPa can be many times that."}, "notes": ["The remaining notes are on the crystal's structure and ground state.", "The gap in r²SCAN is typically 20 to 30% too narrow, by our tests."], "values": {"gap_slope_with_pressure_meV_per_GPa": -20.9, "gap_slope_with_log_volume_eV": 1.56, "least_direct_gap_slope_with_log_volume_eV": 1.56, "hydrostatic_bulk_modulus_GPa": 74.3}, "structure": {"cell": {"a": 5.503, "b": 8.281, "c": 6.279}, "sites": [["Zn", "4a", 0, 0, 0], ["Cr", "4c", 0, 0.3587, 0.25], ["O", "8f", 0, 0.2461, 0.0412], ["O", "8g", 0.2481, 0.974, 0.25]], "relaxed_in": "r²SCAN", "starting_structure": "a calculated one from the Materials Project"}, "ground_state": {"method": "r²SCAN", "program": "dft", "energy_above_hull_meV_per_atom": 0, "band_gap_eV": 2.24, "magnetic_order": "none"}, "notes_on_the_results": {"notes": ["With 2% less and more volume (steps of 0.02 in ln V), and the shape and atoms relaxed, the pressure changes by +1.55 and −1.42 GPa, which is a bulk modulus of 74.3 GPa. Each 1% of volume changes a by 0.08%, b by 0.41% and c by 0.51%.", "The r²SCAN gap changes by −30 meV when squeezed and by +32 meV when stretched, so dE/d ln V is 1.56 eV and dE/dP is −20.9 meV per GPa.", "The gap stays direct, so the least direct gap has nearly the same slope."]}, "run_times": {"this_property": ["r²SCAN relaxation in a fixed cell, 6 runs (12 atoms, 288 k-points): from 7 s (2 steps) to 14 s (4 steps) on 16 vCPUs (AMD EPYC), summing to 67 s.", "r²SCAN single point with band energies, 3 runs (12 atoms, 60 k-points, bands at 54 k-points): 8 to 10 s each on 4 vCPUs (AMD EPYC), summing to 26 s.", "Together these used 20 vCPU-minutes."]}}